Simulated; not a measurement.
{"formula": "Sc3Hf2ZrN6", "space_group": "C2/m", "property": "plasma frequency and Fermi velocity", "method": {"name": "r²SCAN", "program": "The DFT code and BoltzTraP2 26.3.1", "known_error": "In our tests on 28 metals, its plasma frequencies missed the measured ones by 13% in the median and were mostly too high, most of all in the magnets Fe and FeSn, at 1.7 and 2.6 times the measured."}, "notes": ["BoltzTraP2 interpolated the bands from 1233 irreducible k-points. The sums over the Fermi surface are at 300 K, without spin–orbit coupling. The plasma frequency is Drude's, unscreened. All electrons are taken to have one mean free path λ, which isn't calculated. Correlations that make electrons heavier are left out."], "structure": {"cell": {"a": 5.537, "b": 9.59, "c": 5.536, "beta": 109.46}, "sites": [["Sc", "2a", 0, 0, 0], ["Sc", "4g", 0, 0.3334, 0], ["Hf", "4h", 0, 0.167, 0.5], ["Zr", "2d", 0, 0.5, 0.5], ["N", "4i", 0.2448, 0, 0.747], ["N", "8j", 0.249, 0.1688, 0.2534]], "relaxed_in": "r²SCAN", "starting_structure": "a calculated one from the Alexandria database"}, "values": {"plasma_frequency_eV": 6.26, "rms_fermi_velocity_1e5_m_per_s": 8.74, "resistivity_times_mean_free_path_1e-16_ohm_m2": 11.4, "lowest_plasma_frequency_eV": 6.18, "highest_plasma_frequency_eV": 6.4, "resistivity_times_mean_free_path_along_best_axis_1e-16_ohm_m2": 10.9, "resistivity_times_mean_free_path_along_worst_axis_1e-16_ohm_m2": 11.8}, "ground_state": {"method": "r²SCAN", "program": "dft", "energy_above_hull_meV_per_atom": 9, "magnetic_order": "none"}, "notes_on_the_results": {"notes": ["The plasma frequency is 6.40 eV at 3° from the normal to the ab plane, 6.19 along b and 6.18 at 3° from a, with a root mean square of 6.26. On their own k-mesh, these sums have 0.23 states per eV and atom at the Fermi level.", "The resistivity times λ is 10.9 × 10⁻¹⁶ Ω m² at 9° from the normal to the ab plane, 11.4 along b and 11.8 at 9° from a, with a harmonic mean of 11.4."]}, "run_times": {"this_property": ["r²SCAN single point with band energies, 5 runs (12 atoms, 288 k-points): from 12 s (bands at 165 k-points) to 28 s (bands at 1,233 k-points) on 16 vCPUs (AMD EPYC), summing to 91 s.", "BoltzTraP2, band interpolation and Boltzmann transport, 3 runs (12 atoms, 5 bands): from 10 s (165 irreducible k-points) to 13 s (1,233 irreducible k-points) on 4 vCPUs (AMD EPYC), summing to 35 s.", "Together these used 27 vCPU-minutes."]}}